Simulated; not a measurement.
{"material": "amorphous Si₃₈As₂₉Se₃₃", "family": "infrared chalcogenide glasses", "design": {"base": "As", "second": "Se", "second_percent": 33, "third": "Si", "third_percent": 38, "fourth": null, "fourth_percent": 0}, "nominal_atomic_percent": {"As": 29.0, "Se": 33.0, "Si": 38.0}, "method": "One cell of this glass, which learned potentials quenched from the melt and DFT then relaxed. One cell's values scatter about the glass's. The melts were cooled under a load, which was chosen to bring six trial glasses near their measured densities. So fast a quench leaves more disorder than a real glass has, and the composition may really crystallise or unmix. VASP then calculated the cells in r²SCAN+rVV10 at one k-point, without spin. A learned potential proposes how the ions follow a strain or a field, and directions in which it slides are pinned. That can leave one cell's modulus a fifth too high. The moduli are Voigt's averages, an upper bound. Neighbours are counted within 0.4 Å of the sum of their covalent radii but not across four-membered rings, and their means are over the atoms. The mean bond length averages each kind of bond's median. The formation energy is from the elements' crystals and molecules, with no correction. The electrons' responses are plain r²SCAN's. The spectrum is of independent electrons on a finer mesh, with the empty bands raised by HSE06's shift. Tauc's line is fitted where α is 100,000 to 400,000 per cm. The index is at 1550 nm, from that spectrum alone. The index leaves out the defects' absorption, below the Tauc gap or under 0.25 eV in r²SCAN. A nearly gapless cell's index can be a fifth from the others'.", "check_against_measurements": {"summary": "Against measurements on chalcogenide films and glasses, this method's mean error, and its root-mean-square error in a change, were: density 3% low and 4% (32 cases, and 1 with no value); Young's modulus 14% low and 20% (32 cases); index 7% high and 11% (18 cases); dielectric constant κ 4% high and 24% (8 cases, and 2 with no value); Tauc gap 22% low and 29% (27 cases). Over amorphous materials of all sorts, they were 1% high and 2% for 50 bond lengths, and 1% high and 13% for 53 coordination numbers. Between like materials the Tauc gap did no better than predicting no change. There were too few cases to judge dielectric constant κ. No formation energy or thermal conductivity was compared.", "properties": {"density": {"bar": "met", "least_change_taken_as_resolved": "10%"}, "Young's modulus": {"bar": "missed, with an error in a change of 20%, against a bar of 13% and 44% for predicting no change", "least_change_taken_as_resolved": "22%"}, "refractive index": {"bar": "missed, with an error in a change of 11%, against a bar of 3.5% and 22% for predicting no change", "least_change_taken_as_resolved": "13%"}, "mean bond length": {"bar": "missed, with an error in a change of 2.7% among films, against a bar of 2% and 22% for predicting no change", "least_change_taken_as_resolved": "4%"}, "mean coordination number": {"bar": "missed, with an error in a change of 13% (15% among films), against a bar of 10% and 69% for predicting no change", "least_change_taken_as_resolved": "17%"}}, "failed": {"Tauc gap, between like materials": "an error in a change of 29%, against a bar of 9% and 24% for predicting no change"}}, "atoms_in_the_cell": {"As": 30, "Se": 34, "Si": 39}, "density_g_per_cm3": 3.509, "youngs_modulus_gpa": 27.453, "mean_coordination": 3.029, "mean_bond_length_angstrom": 2.363, "formation_energy_ev_per_atom": -0.126, "bulk_modulus_gpa": 19.823, "shear_modulus_gpa": 10.815, "failures": [], "structure_from_the_learned_potential": {"cubic_cell_side_angstrom": 14.063, "positions_angstrom": {"As": [[6.905, 10.556, 0.359], [4.026, 3.339, 5.299], [2.864, 0.142, 13.349], [7.582, 6.699, 13.638], [7.135, 2.12, 2.694], [0.546, 4.45, 5.517], [10.524, 8.928, 12.458], [7.29, 10.119, 10.905], [1.219, 7.485, 0.068], [13.651, 9.295, 0.174], [8.837, 0.467, 13.911], [3.853, 2.267, 0.125], [12.65, 4.458, 3.915], [2.067, 13.26, 10.125], [8.769, 9.604, 1.663], [5.103, 6.472, 0.06], [0.316, 0.488, 12.957], [2.365, 5.193, 2.129], [4.721, 0.853, 7.7], [7.986, 10.76, 3.714], [13.171, 4.716, 12.185], [3.34, 0.976, 11.126], [6.994, 13.796, 12.468], [4.491, 8.317, 12.539], [13.263, 11.291, 10.768], [1.065, 0.718, 6.437], [0.039, 0.695, 10.506], [1.041, 8.205, 11.802], [9.402, 12.747, 2.893], [8.57, 2.795, 0.777]], "Se": [[11.811, 12.093, 0.232], [0.906, 12.74, 3.336], [12.4, 7.633, 9.803], [4.672, 11.044, 8.59], [2.924, 7.024, 5.59], [11.055, 12.157, 10.7], [11.595, 3.321, 7.968], [0.15, 2.274, 1.613], [7.859, 12.955, 8.796], [8.863, 1.814, 5.719], [11.51, 6.819, 1.087], [6.739, 8.456, 7.358], [10.138, 9.802, 8.466], [12.075, 0.74, 4.847], [10.471, 2.206, 2.164], [1.252, 10.99, 13.95], [5.189, 7.858, 2.04], [11.613, 10.317, 4.67], [0.693, 9.003, 3.193], [4.822, 4.886, 11.407], [3.841, 10.542, 3.759], [8.021, 5.959, 3.284], [13.258, 7.81, 6.619], [11.495, 1.824, 11.645], [8.724, 6.684, 10.057], [9.777, 6.373, 6.532], [6.199, 4.904, 7.905], [6.274, 12.759, 5.518], [11.076, 14.02, 8.26], [8.547, 2.474, 9.709], [1.441, 3.988, 12.374], [1.229, 10.601, 6.544], [3.111, 7.621, 9.173], [5.513, 13.123, 1.772]], "Si": [[6.777, 8.808, 12.825], [1.645, 10.769, 4.278], [8.054, 11.633, 12.619], [3.404, 1.777, 3.61], [2.589, 5.055, 4.46], [9.268, 8.923, 10.408], [1.561, 5.902, 8.958], [13.702, 12.248, 12.938], [4.075, 12.35, 5.129], [11.854, 6.672, 3.388], [7.465, 7.59, 1.769], [3.091, 11.789, 7.119], [0.053, 4.521, 2.027], [2.403, 13.982, 4.575], [5.292, 1.567, 9.849], [5.03, 1.303, 1.99], [10.786, 1.813, 9.6], [2.078, 2.846, 6.62], [10.945, 1.546, 6.663], [0.994, 6.441, 6.718], [9.733, 7.043, 4.322], [0.011, 6.378, 10.728], [7.405, 0.606, 10.287], [9.942, 0.805, 3.972], [4.817, 3.838, 9.394], [6.674, 6.882, 9.032], [13.473, 5.901, 0.224], [9.007, 8.504, 6.972], [9.517, 9.349, 4.843], [5.852, 12.845, 7.777], [1.599, 2.525, 10.602], [4.841, 7.02, 10.574], [12.929, 8.46, 4.439], [2.607, 13.861, 7.955], [12.782, 9.084, 11.614], [10.381, 11.293, 12.681], [7.652, 13.988, 1.867], [2.338, 2.829, 1.861], [2.5, 3.74, 8.783]]}}, "structure_relaxed_by_dft": {"cubic_cell_side_angstrom": 14.183, "positions_angstrom": {"As": [[7.014, 10.715, 0.334], [4.063, 3.29, 5.337], [2.842, 0.148, 13.545], [7.513, 6.821, 13.774], [7.046, 2.111, 2.803], [0.395, 4.167, 5.791], [10.698, 9.042, 12.458], [7.428, 10.213, 10.992], [1.344, 7.544, 0.058], [13.899, 9.36, 14.141], [8.843, 0.506, 14.065], [3.76, 2.29, 0.218], [12.445, 4.674, 3.711], [2.188, 13.354, 10.284], [8.809, 9.695, 1.671], [5.004, 6.634, 0.013], [0.32, 0.528, 13.082], [2.247, 5.164, 2.308], [4.821, 0.806, 7.858], [8.026, 10.879, 3.727], [13.318, 4.822, 12.301], [3.418, 0.96, 11.311], [7.081, 13.841, 12.54], [4.534, 8.472, 12.544], [13.432, 11.481, 10.815], [1.173, 0.742, 6.64], [0.117, 0.702, 10.621], [1.166, 8.279, 11.899], [9.397, 12.853, 2.858], [8.418, 2.786, 0.85]], "Se": [[11.981, 12.137, 0.182], [0.895, 12.776, 3.567], [12.718, 7.764, 9.807], [4.799, 11.102, 8.675], [2.855, 6.868, 5.656], [11.196, 12.321, 10.756], [11.61, 3.369, 7.899], [0.015, 2.348, 1.662], [7.971, 13.068, 8.916], [8.899, 1.683, 5.758], [11.738, 7.209, 0.893], [6.832, 8.472, 7.406], [10.245, 9.835, 8.494], [12.139, 0.812, 4.77], [10.382, 2.262, 2.18], [1.339, 11.12, 13.982], [5.132, 8.02, 2.001], [11.728, 10.378, 4.781], [0.672, 9.115, 3.217], [4.886, 4.999, 11.544], [3.874, 10.615, 3.854], [7.969, 6.193, 3.343], [13.453, 7.825, 6.607], [11.79, 1.917, 11.565], [8.787, 6.763, 10.169], [9.956, 6.491, 6.407], [6.278, 4.914, 8.048], [6.32, 12.879, 5.603], [11.27, 14.164, 8.249], [8.685, 2.462, 9.822], [1.416, 3.961, 12.571], [1.362, 10.561, 6.716], [3.125, 7.66, 9.217], [5.518, 13.236, 1.739]], "Si": [[6.82, 8.951, 12.915], [1.676, 10.777, 4.42], [8.2, 11.732, 12.693], [3.338, 1.744, 3.696], [2.383, 4.858, 4.636], [9.373, 8.996, 10.45], [1.614, 5.886, 9.04], [13.866, 12.387, 13.011], [4.122, 12.433, 5.213], [11.865, 6.818, 3.201], [7.409, 7.754, 1.771], [3.186, 11.836, 7.225], [14.057, 4.618, 2.095], [2.419, 14.067, 4.736], [5.399, 1.572, 9.991], [4.959, 1.279, 2.057], [10.938, 1.86, 9.562], [2.183, 2.899, 6.801], [11.024, 1.541, 6.632], [0.94, 6.25, 6.765], [9.796, 7.239, 4.221], [0.11, 6.433, 10.826], [7.516, 0.608, 10.405], [9.983, 0.781, 3.953], [4.917, 3.855, 9.57], [6.744, 6.932, 9.11], [13.63, 6.012, 0.223], [9.098, 8.561, 6.978], [9.594, 9.497, 4.869], [5.962, 12.928, 7.897], [1.686, 2.537, 10.773], [4.884, 7.096, 10.622], [13.011, 8.471, 4.436], [2.704, 13.919, 8.093], [12.928, 9.249, 11.589], [10.532, 11.404, 12.72], [7.636, 14.134, 1.895], [2.214, 2.827, 1.967], [2.622, 3.739, 8.956]]}}, "run_times": ["melt and quench on a learned NEP in LAMMPS, and an anneal on PET-MAD-S 1.6, 6 runs (97 to 103 atoms): 1,084 to 1,429 s each on 4 vCPUs (AMD EPYC).", "r²SCAN+rVV10 relaxation in VASP, 6 runs (97 to 103 atoms): 303 to 895 s each on 16 vCPUs (AMD EPYC, Intel Xeon).", "r²SCAN response to a field in VASP, 4 runs (97 to 103 atoms): 875 to 1,511 s each on 16 vCPUs (AMD EPYC, Intel Xeon).", "r²SCAN+rVV10 force constants in VASP, 4 runs (97 to 103 atoms): 335 to 546 s each on 16 vCPUs (AMD EPYC, Intel Xeon).", "r²SCAN+rVV10 elastic constants in VASP, 6 runs (97 to 103 atoms): 577 to 942 s each on 16 vCPUs (AMD EPYC, Intel Xeon).", "HSE06 levels in VASP, 4 runs (97 to 103 atoms): 111 to 134 s each on 16 vCPUs (AMD EPYC, Intel Xeon).", "r²SCAN optical spectrum in VASP, 4 runs (97 to 103 atoms): 290 to 463 s each on 16 vCPUs (AMD EPYC, Intel Xeon)."]}